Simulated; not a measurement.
{"material": "amorphous SiO₂/largely crystalline HfO₂ with an oxide layer of Mo, at 10.9×10¹⁴ cations/cm²", "family": "thinner and thicker dipole layers between amorphous silica and largely crystalline hafnia", "design": {"dopant": "Mo", "codopant": null, "share": 50, "cations": 12}, "added_cations_1e14_per_cm2": {"Mo": 10.88}, "method": "Learned potentials made this structure. NEP89 quenched the two films, and PET-MAD relaxed them, and then, with every mass set to 25 u, melted the middle of the stack at 5000 K, held it at 3200 K for 4.5 ps, cooled it to 1400 K in 9 ps and then to 100 K, and relaxed it. r²SCAN at 500 eV (PAW, Γ point, dipole correction) then relaxed it for up to 12 steps, towards 0.12 eV/Å. Atoms tagged 0 stayed where the potentials put them, and those tagged 2 moved as one body. The undoped stacks' and crystalline oxides' values were calculated beforehand in the DFT code, with the same PAW files. A threshold shift is the vacuum step of a blank, which is the same stack with a layer of HfO₂, less this stack's. The blank's layer has as many cations as this one. What HSE06 adds to the blank is taken from a blank with eight. No cell was tested for whether bonds still join the silica to the hafnia.", "check_against_measurements": "At this dose the method failed its check. With La, Al and Y, mean shifts from the blank were 0.37 V off, where predicting no shift gives 0.29, though the three came out in the measured order. From the stack with no layer, which wasn't the check's zero, they were 0.20 V off. The measured values were interpolated or scaled from other doses, and the other elements and quantities are unchecked at this one. No measured shift was compared for Mo.", "limits": "There is no silicon channel, gate metal or fixed charge, and the layer was put at the interface by hand. The potentials have no explicit long-range electrostatics. PET-MAD's energies favour large dipoles more than r²SCAN's do, so it probably exaggerates differences between layers. The slab's free faces can set its gap. The melt's height is fixed by an assumed volume for each oxide, which the added thickness mostly repeats.", "note": "This is one small glass. Its step scatters from glass to glass by 0.6 to 1.2 V, depending on the layer, so only the mean of many is a prediction. A state's shares are as the DFT code divides it among the atoms, and another division would give other shares.", "zero_of_the_shifts": "The blank only adds HfO₂ to HfO₂, which should shift nothing, yet its vacuum step lies 0.41 ± 0.05 V from that of the stack with no layer, for an unknown cause. So the zero of these shifts is unsure by about that much, and those from the blank were mostly more negative than the measured ones.", "threshold_shift_of_all_cells_V": {"mean": -0.455, "standard_error": 0.092, "cells": 126, "mean_from_the_stack_with_no_layer": -0.041}, "r2SCAN": {"vacuum_step_hafnia_less_silica_eV": -0.86, "slab_gap_eV": 1.717, "highest_filled_state_shares": {"O": 0.95, "Si": 0.0, "Hf": 0.05, "Mo": 0.0}, "lowest_empty_state_shares": {"O": 0.4, "Si": 0.0, "Hf": 0.01, "Mo": 0.59}, "threshold_shift_V": -0.599, "largest_force_left_eV_per_angstrom": 0.25, "dopants": {"Mo": {"effective_coordination_number": 3.9, "oxygen_bond_angstrom": 1.789, "share_of_its_oxygens_on_Si": 0.1, "share_of_its_oxygens_on_Hf": 0.2}}, "Si_O_Si_bridges": 46, "oxygens_on_one_Si": 4, "O_O_bonds": 0}, "structure_from_the_learned_potentials": {"cell_angstrom": [10.5, 10.5, 33.0], "elements": "O O O O O O O O O Si O O Si Si O Si Si Si O O O O O O O Si O O O O O Si O O O O O O O O O O Si Si Si O Si O O O Si O O O Si Si O O Si Si Si O Si O Si Si O O Si O Si Si O Hf O O O O O O O Hf Hf O O O Hf Hf O Hf O O O Hf Hf O Hf O O O Hf O O O O O O Hf O O O O Hf O O Hf O Hf Hf O O O O Hf O Hf O O O O O Hf O Hf Hf O Hf Hf O Hf O Hf O O O Mo O O O Mo O O O O Mo O O O O Mo O Mo O O O O O Mo Mo O O O O O O Mo O Mo Mo O O O O O O O O Mo O O O Mo", "tags": "100100010010101110101101110110001101111000110010000000101110111110110000222121121221112121122211111112121211212221111122122112111222221221222122111111111111111111111111111111111111111111111111", "positions_angstrom": [[2.066, 1.744, 10.38], [7.977, 2.748, 6.933], [0.426, 9.484, 7.516], [9.005, 4.739, 15.185], [2.584, 2.646, 5.806], [4.185, 0.449, 6.267], [9.515, 9.741, 5.329], [1.668, 5.791, 9.988], [2.039, 4.202, 7.832], [7.746, 1.691, 8.129], [0.602, 0.628, 12.059], [6.371, 1.012, 7.672], [2.719, 0.692, 9.377], [0.568, 9.525, 5.889], [8.64, 6.202, 19.668], [5.238, 4.956, 9.747], [1.844, 6.203, 11.556], [9.56, 9.828, 8.303], [6.63, 10.394, 10.34], [1.297, 8.131, 5.392], [8.335, 6.092, 10.29], [4.325, 0.765, 9.573], [8.597, 4.931, 5.692], [10.031, 8.825, 12.386], [7.631, 2.174, 9.674], [3.761, 3.776, 12.143], [0.085, 3.268, 6.304], [9.031, 7.242, 14.199], [5.72, 6.084, 10.816], [8.351, 9.051, 7.548], [9.152, 0.88, 8.133], [5.559, 10.349, 6.925], [4.996, 3.829, 13.21], [0.416, 6.323, 12.34], [2.138, 6.81, 7.568], [2.293, 9.664, 9.812], [9.851, 9.636, 9.905], [6.595, 2.143, 12.027], [2.816, 5.098, 12.24], [9.245, 4.48, 8.276], [2.243, 1.184, 7.958], [7.773, 6.522, 7.643], [10.34, 7.523, 13.297], [3.076, 9.085, 11.15], [9.147, 3.828, 6.767], [1.614, 5.299, 5.509], [6.568, 3.446, 13.006], [8.038, 7.598, 5.306], [1.598, 0.23, 5.556], [6.657, 4.666, 8.903], [1.607, 3.85, 6.314], [4.051, 5.562, 8.826], [10.165, 6.702, 6.672], [6.602, 9.758, 5.785], [7.358, 1.213, 10.962], [1.216, 6.734, 6.232], [2.829, 2.492, 12.612], [5.337, 8.662, 13.731], [5.245, 9.924, 9.678], [2.69, 1.112, 6.389], [7.201, 6.097, 11.476], [2.469, 7.704, 11.67], [9.933, 10.154, 11.472], [4.606, 8.835, 10.682], [2.11, 1.206, 11.915], [8.066, 5.465, 8.823], [4.502, 3.774, 10.648], [8.62, 0.561, 11.721], [8.619, 6.443, 6.27], [5.19, 9.317, 8.157], [2.451, 5.576, 8.58], [8.099, 9.102, 5.936], [5.576, 3.983, 25.876], [4.106, 7.484, 27.264], [2.811, 2.237, 27.639], [6.996, 3.982, 22.052], [5.253, 9.233, 27.689], [6.928, 5.724, 24.012], [9.145, 0.116, 18.358], [8.106, 3.985, 25.687], [9.477, 5.638, 23.736], [6.693, 5.733, 26.167], [1.442, 2.237, 26.164], [4.24, 2.23, 23.848], [9.879, 7.52, 22.148], [1.301, 7.619, 18.21], [1.443, 9.235, 26.162], [0.504, 5.795, 22.394], [0.004, 2.233, 27.691], [3.149, 0.483, 23.556], [10.132, 6.725, 16.631], [2.812, 9.238, 27.636], [2.81, 5.74, 27.638], [4.106, 0.484, 27.267], [8.268, 4.004, 23.562], [4.28, 9.231, 23.783], [3.119, 3.971, 23.558], [3.19, 8.938, 19.606], [1.715, 2.199, 24.02], [1.74, 5.85, 23.993], [5.746, 9.25, 22.283], [2.856, 7.485, 25.679], [9.754, 0.439, 22.027], [5.251, 5.733, 27.689], [8.125, 3.585, 19.245], [8.061, 5.736, 27.643], [6.959, 2.258, 24.036], [5.668, 2.214, 22.368], [0.326, 3.986, 25.877], [6.962, 9.239, 23.993], [0.327, 7.486, 25.876], [0.005, 9.235, 27.689], [9.357, 7.485, 27.269], [1.757, 0.505, 22.1], [9.492, 2.378, 23.564], [5.689, 5.743, 22.317], [7.033, 7.468, 22.078], [0.407, 9.291, 22.4], [4.105, 3.983, 27.267], [8.107, 0.485, 25.685], [6.996, 0.523, 22.102], [8.063, 2.237, 27.644], [8.108, 7.484, 25.685], [0.541, 2.157, 22.26], [0.187, 2.986, 16.095], [6.694, 2.236, 26.169], [1.731, 9.17, 23.982], [0.549, 9.334, 20.224], [2.509, 3.444, 18.453], [2.856, 0.486, 25.681], [5.578, 0.486, 25.877], [9.359, 0.484, 27.268], [0.328, 0.485, 25.873], [1.442, 5.737, 26.163], [3.2, 7.512, 23.533], [5.253, 2.234, 27.694], [6.694, 9.235, 26.167], [8.352, 0.509, 23.541], [5.58, 7.484, 25.876], [9.356, 3.984, 27.271], [8.062, 9.238, 27.642], [8.364, 7.5, 23.555], [2.854, 3.986, 25.683], [0.004, 5.736, 27.692], [1.053, 7.77, 14.402], [6.922, 8.171, 13.986], [4.568, 7.481, 21.977], [5.092, 8.253, 17.702], [7.327, 7.501, 12.268], [8.522, 6.242, 16.039], [5.495, 3.371, 17.542], [5.842, 9.434, 20.075], [5.827, 5.228, 19.936], [5.749, 2.447, 20.143], [4.688, 9.484, 18.758], [10.493, 4.505, 18.198], [7.347, 4.748, 12.377], [9.463, 9.27, 23.865], [4.249, 5.753, 23.8], [6.326, 3.765, 19.182], [4.5, 3.981, 22.065], [2.009, 7.325, 19.798], [0.683, 5.932, 20.271], [0.275, 1.96, 20.119], [3.261, 6.261, 19.527], [7.316, 3.043, 14.386], [1.896, 7.526, 21.848], [4.355, 2.061, 16.773], [1.045, 8.189, 16.209], [1.388, 0.467, 18.118], [7.66, 9.607, 14.83], [2.581, 8.873, 16.394], [6.66, 10.48, 17.432], [9.676, 4.231, 21.517], [8.691, 1.225, 15.867], [0.197, 0.361, 19.292], [9.861, 2.474, 13.556], [1.514, 3.909, 17.131], [8.157, 10.019, 16.753], [2.882, 2.713, 16.039], [1.616, 3.971, 22.177], [8.131, 8.291, 16.963], [4.145, 0.706, 17.986], [6.746, 6.85, 15.176], [2.045, 5.392, 16.493], [4.521, 0.502, 22.022], [3.026, 10.362, 12.179], [9.595, 4.841, 19.743], [5.174, 1.413, 15.481], [10.424, 9.493, 16.266], [7.63, 5.541, 17.316], [9.121, 2.772, 15.014]]}, "structure_after_r2SCAN": {"cell_angstrom": [10.5, 10.5, 33.0], "elements": "O O O O O O O O O Si O O Si Si O Si Si Si O O O O O O O Si O O O O O Si O O O O O O O O O O Si Si Si O Si O O O Si O O O Si Si O O Si Si Si O Si O Si Si O O Si O Si Si O Hf O O O O O O O Hf Hf O O O Hf Hf O Hf O O O Hf Hf O Hf O O O Hf O O O O O O Hf O O O O Hf O O Hf O Hf Hf O O O O Hf O Hf O O O O O Hf O Hf Hf O Hf Hf O Hf O Hf O O O Mo O O O Mo O O O O Mo O O O O Mo O Mo O O O O O Mo Mo O O O O O O Mo O Mo Mo O O O O O O O O Mo O O O Mo", "tags": "100100010010101110101101110110001101111000110010000000101110111110110000222121121221112121122211111112121211212221111122122112111222221221222122111111111111111111111111111111111111111111111111", "positions_angstrom": [[2.042, 1.71, 10.382], [7.977, 2.748, 6.933], [0.426, 9.484, 7.516], [9.185, 4.771, 15.108], [2.584, 2.646, 5.806], [4.185, 0.449, 6.267], [9.515, 9.741, 5.329], [1.669, 5.778, 9.987], [2.039, 4.202, 7.832], [7.746, 1.691, 8.129], [0.619, 0.588, 12.087], [6.371, 1.012, 7.672], [2.711, 0.675, 9.373], [0.568, 9.525, 5.889], [9.007, 6.263, 19.371], [5.239, 4.957, 9.739], [1.858, 6.189, 11.549], [9.56, 9.828, 8.303], [6.623, 10.415, 10.347], [1.297, 8.131, 5.392], [8.322, 6.126, 10.278], [4.316, 0.763, 9.574], [8.597, 4.931, 5.692], [10.005, 8.806, 12.355], [7.631, 2.186, 9.67], [3.776, 3.768, 12.135], [0.085, 3.268, 6.304], [9.048, 7.216, 14.149], [5.7, 6.103, 10.796], [8.351, 9.051, 7.548], [9.152, 0.88, 8.133], [5.559, 10.349, 6.925], [5.008, 3.843, 13.208], [0.429, 6.307, 12.328], [2.138, 6.81, 7.568], [2.302, 9.643, 9.805], [9.861, 9.632, 9.898], [6.63, 2.162, 12.044], [2.83, 5.089, 12.236], [9.245, 4.48, 8.276], [2.243, 1.184, 7.958], [7.773, 6.522, 7.643], [10.362, 7.523, 13.261], [3.088, 9.069, 11.142], [9.147, 3.828, 6.767], [1.614, 5.299, 5.509], [6.584, 3.487, 12.988], [8.038, 7.598, 5.306], [1.598, 0.23, 5.556], [6.657, 4.666, 8.903], [1.607, 3.85, 6.314], [4.051, 5.562, 8.826], [10.165, 6.702, 6.672], [6.602, 9.758, 5.785], [7.369, 1.23, 10.96], [1.216, 6.734, 6.232], [2.852, 2.48, 12.586], [5.282, 8.659, 13.816], [5.247, 9.93, 9.675], [2.69, 1.112, 6.389], [7.18, 6.134, 11.451], [2.485, 7.686, 11.663], [9.939, 10.15, 11.462], [4.619, 8.834, 10.68], [2.118, 1.187, 11.918], [8.066, 5.465, 8.823], [4.522, 3.769, 10.647], [8.631, 0.563, 11.7], [8.619, 6.443, 6.27], [5.19, 9.317, 8.157], [2.451, 5.576, 8.58], [8.099, 9.102, 5.936], [5.94, 4.295, 25.481], [4.471, 7.795, 26.868], [3.175, 2.548, 27.244], [7.349, 4.296, 21.667], [5.617, 9.545, 27.294], [7.296, 6.03, 23.617], [9.19, 0.318, 18.244], [8.47, 4.296, 25.291], [9.832, 5.919, 23.356], [7.057, 6.045, 25.772], [1.806, 2.548, 25.769], [4.601, 2.54, 23.428], [10.235, 7.806, 21.782], [1.649, 7.807, 17.763], [1.808, 9.547, 25.766], [0.834, 6.078, 22.028], [0.368, 2.545, 27.295], [3.495, 0.793, 23.148], [10.118, 6.866, 16.553], [3.176, 9.55, 27.241], [3.174, 6.051, 27.242], [4.47, 0.795, 26.871], [8.609, 4.289, 23.188], [4.639, 9.546, 23.39], [3.481, 4.277, 23.164], [3.393, 9.173, 19.325], [2.08, 2.508, 23.621], [2.1, 6.169, 23.588], [6.083, 9.549, 21.899], [3.221, 7.797, 25.284], [10.074, 0.723, 21.552], [5.615, 6.044, 27.294], [8.464, 3.681, 18.888], [8.425, 6.048, 27.248], [7.306, 2.556, 23.618], [6.011, 2.526, 21.939], [0.69, 4.297, 25.482], [7.327, 9.552, 23.587], [0.692, 7.797, 25.481], [0.369, 9.547, 27.294], [9.721, 7.796, 26.874], [2.075, 0.814, 21.698], [9.84, 2.639, 23.194], [6.04, 6.043, 21.942], [7.382, 7.769, 21.693], [0.748, 9.587, 22.014], [4.469, 4.294, 26.872], [8.471, 0.796, 25.289], [7.33, 0.825, 21.676], [8.427, 2.548, 27.249], [8.472, 7.795, 25.29], [0.876, 2.479, 21.897], [0.299, 2.949, 15.862], [7.058, 2.547, 25.774], [2.097, 9.467, 23.568], [0.788, 9.578, 19.847], [2.958, 3.549, 17.905], [3.22, 0.797, 25.285], [5.942, 0.797, 25.482], [9.723, 0.795, 26.872], [0.692, 0.796, 25.478], [1.806, 6.048, 25.768], [3.562, 7.813, 23.157], [5.617, 2.546, 27.298], [7.058, 9.546, 25.771], [8.681, 0.809, 23.128], [5.944, 7.796, 25.481], [9.72, 4.296, 26.875], [8.426, 9.549, 27.247], [8.71, 7.801, 23.167], [3.218, 4.297, 25.287], [0.368, 6.047, 27.296], [1.078, 7.818, 14.335], [6.879, 8.18, 13.988], [4.905, 7.772, 21.602], [5.109, 8.518, 17.318], [7.28, 7.526, 12.268], [8.623, 6.247, 15.932], [5.597, 3.648, 17.164], [6.09, 9.583, 19.71], [6.148, 5.521, 19.522], [6.094, 2.825, 19.691], [4.87, 9.724, 18.459], [10.886, 4.572, 17.932], [7.341, 4.784, 12.34], [9.821, 9.595, 23.46], [4.616, 6.049, 23.426], [6.612, 4.119, 18.666], [4.841, 4.3, 21.649], [2.278, 7.483, 19.463], [1.018, 6.17, 19.89], [0.487, 2.335, 19.766], [3.582, 6.492, 19.192], [7.364, 3.174, 14.374], [2.244, 7.8, 21.433], [4.396, 2.28, 16.562], [1.179, 8.524, 16.049], [1.359, 0.761, 17.795], [7.691, 9.6, 14.763], [2.554, 9.483, 15.9], [6.7, 10.655, 17.285], [10.033, 4.424, 21.215], [8.729, 1.27, 15.677], [0.29, 0.652, 19.086], [9.826, 2.522, 13.335], [1.716, 3.912, 16.723], [8.214, 10.104, 16.696], [2.909, 2.625, 15.624], [1.973, 4.273, 21.786], [8.11, 8.412, 16.992], [4.241, 0.961, 17.812], [6.803, 6.854, 15.181], [2.13, 5.326, 15.914], [4.85, 0.811, 21.6], [3.037, 10.345, 12.171], [9.844, 4.825, 19.415], [5.318, 1.563, 15.37], [10.352, 9.629, 16.129], [7.71, 5.457, 17.217], [9.193, 2.795, 14.85]]}, "run_times": ["melt and quench of 2 cells with the learned potential PET-MAD, 64 runs (192 atoms): 2,609 to 7,186 s each on 4 vCPUs (AMD EPYC, Intel Xeon).", "r²SCAN relaxation, 127 runs (192 atoms): 134 to 1,825 s each on 16 vCPUs (AMD EPYC, Intel Xeon).", "HSE06 single point, 4 runs (192 atoms): 673 to 874 s each on 16 vCPUs (AMD EPYC)."]}